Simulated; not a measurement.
{"formula": "Rb2TcBrCl5", "space_group": "I4mm", "property": "electric field gradients and quadrupole couplings", "method": {"name": "r²SCAN+rVV10", "program": "dft", "known_error": "In our tests on 74 crystals, none a known magnet or with a U, 83 quadrupole couplings lay typically 10% from the measured ones, but small ones can be far off, and in four salts with nearly degenerate d orbitals Fe's Mössbauer splittings were mostly 1.6 to 3 times too large."}, "notes": ["The gradients are for atoms at rest. Vzz is the tensor's principal value of largest size. A coupling is the size of eQVzz/h, for the isotope's tabulated quadrupole moment Q (Stone, IAEA, INDC(NDS)-0833, 2021). A site's number counts its element's sites in the structure's order.", "The gradients are those of the magnetic state, whose order, uneven filling of the orbitals or slight distortion can give a site a gradient or an asymmetry that the structure's symmetry forbids. Where it makes a site's atoms differ, the largest is given. An NQR line leaves out the hyperfine field of that order, which would split it.", "The remaining notes are on the crystal's structure and ground state.", "Without a U, the gap in r²SCAN+rVV10 of a compound with moments on an open d shell can be several times too narrow.", "r²SCAN+rVV10 can choose the wrong magnetic order, or give one to a crystal that really has none."], "structure": {"cell": {"a": 7.058, "c": 9.954}, "sites": [["Rb", "4b", 0, 0.5, 0], ["Tc", "2a", 0, 0, 0.2509], ["Br", "2a", 0, 0, -0.0012], ["Cl", "2a", 0, 0, 0.4889], ["Cl", "8c", 0.2367, 0.2367, 0.2496]], "relaxed_in": "r²SCAN+rVV10", "starting_structure": "a calculated one from the Alexandria database"}, "values": {"sites": {"Rb": {"Vzz_1e21_V_per_m2": -0.53, "asymmetry": 0.14, "isotope": "87Rb", "quadrupole_coupling_size_MHz": 1.7, "highest_NQR_line_MHz": 0.853}, "Tc": {"Vzz_1e21_V_per_m2": 1.2, "asymmetry": 0.0, "isotope": "99Tc", "quadrupole_coupling_size_MHz": 3.75, "highest_NQR_line_MHz": 0.626}, "Br": {"Vzz_1e21_V_per_m2": 31.5, "asymmetry": 0.0, "isotope": "79Br", "quadrupole_coupling_size_MHz": 235, "highest_NQR_line_MHz": 118}, "Cl1": {"Vzz_1e21_V_per_m2": 14.1, "asymmetry": 0.0, "Vzz_axis": "along c (towards a neighbouring Tc)", "isotope": "35Cl", "quadrupole_coupling_size_MHz": 27.8, "highest_NQR_line_MHz": 13.9}, "Cl2": {"Vzz_1e21_V_per_m2": 14.1, "asymmetry": 0.0, "Vzz_axis": "at right angles to c (towards a neighbouring Tc)", "isotope": "35Cl", "quadrupole_coupling_size_MHz": 27.9, "highest_NQR_line_MHz": 13.9}}}, "ground_state": {"method": "r²SCAN+rVV10", "program": "dft", "energy_above_hull_meV_per_atom": 4, "magnetic_order": "antiferromagnetic"}, "notes_on_the_results": {"notes": ["By Löwdin's projections, Cl1's p orbital along the axis of Vzz holds 1.66 electrons, and the two across it 1.92 each on average; Cl2's p orbital along the axis of Vzz holds 1.65 electrons, and the two across it 1.92 each on average. These counts move charge from anions to cations, so they compare only between sites with like neighbours, and to about 0.03 electron. In our tests such counts followed large changes of a gradient, but not always those of about 10%."]}, "run_times": {"this_property": ["r²SCAN+rVV10 single point with electric field gradients (18 atoms, 96 k-points, spin-polarised): 35 s on 16 vCPUs (Intel Xeon).", "r²SCAN+rVV10 single point (18 atoms, 96 k-points, spin-polarised): 35 s on 16 vCPUs (Intel Xeon).", "Together these used 19 vCPU-minutes."]}}